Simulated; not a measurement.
{"formula": "MnSi(BO3)2", "space_group": "R-3", "property": "electric field gradients and quadrupole couplings", "method": {"name": "r²SCAN+U (U = 1.7 eV on Mn)", "program": "dft", "known_error": "In our tests on 74 crystals, none a known magnet or with a U, 83 quadrupole couplings lay typically 10% from the measured ones, but small ones can be far off, and in four salts with nearly degenerate d orbitals Fe's Mössbauer splittings were mostly 1.6 to 3 times too large."}, "notes": ["The gradients are for atoms at rest. Vzz is the tensor's principal value of largest size. A coupling is the size of eQVzz/h, for the isotope's tabulated quadrupole moment Q (Stone, IAEA, INDC(NDS)-0833, 2021).", "The gradients are those of the magnetic state, whose order, uneven filling of the orbitals or slight distortion can give a site a gradient or an asymmetry that the structure's symmetry forbids. Where it makes a site's atoms differ, the largest is given. An NQR line leaves out the hyperfine field of that order, which would split it.", "The remaining notes are on the crystal's structure and ground state.", "In our tests on oxides of divalent Mn or Ni, the gap in r²SCAN with a U was mostly too narrow, by up to 1.8 eV.", "r²SCAN+U can choose the wrong magnetic order, or give one to a crystal that really has none."], "caution": "Some of these results are doubtful; see the notes after them.", "values": {"sites": {"Mn": {"Vzz_1e21_V_per_m2": -2.56, "asymmetry": 0.0, "isotope": "55Mn", "quadrupole_coupling_size_MHz": 20.4, "highest_NQR_line_MHz": 6.13}, "Si": {"Vzz_1e21_V_per_m2": 0.065, "asymmetry": 0.03}, "B": {"Vzz_1e21_V_per_m2": 2.87, "asymmetry": 0.0, "Vzz_axis": "along c", "isotope": "11B", "quadrupole_coupling_size_MHz": 2.82, "highest_NQR_line_MHz": 1.41}, "O": {"Vzz_1e21_V_per_m2": -8.36, "asymmetry": 0.86, "isotope": "17O", "quadrupole_coupling_size_MHz": 5.18, "highest_NQR_line_MHz": 1.4}}}, "structure": {"cell": {"a": 4.546, "c": 14.534}, "sites": [["Mn", "3a", 0, 0, 0], ["Si", "3b", 0, 0, 0.5], ["B", "6c", 0, 0, 0.2357], ["O", "18f", 0.0106, 0.3901, 0.9053]], "relaxed_in": "r²SCAN+U (U = 1.7 eV on Mn)", "starting_structure": "a calculated one from the Open Quantum Materials Database"}, "ground_state": {"method": "r²SCAN+U", "program": "dft", "energy_above_hull_meV_per_atom": 59, "magnetic_order": "antiferromagnetic"}, "notes_on_the_results": {"notes": ["By Löwdin's projections, B's p orbital along the axis of Vzz holds 0.49 electrons, and the two across it 0.64 each on average. These counts move charge from anions to cations, so they compare only between sites with like neighbours, and to about 0.03 electron. In our tests an imbalance of under 0.2 electron followed the gradient poorly.", "Where the asymmetry is near 1, Vzz's sign and axis say little."]}, "run_times": {"this_property": ["r²SCAN+U single point with electric field gradients (20 atoms, 256 k-points, spin-polarised): 19 s on 16 vCPUs (AMD EPYC).", "r²SCAN+U single point (20 atoms, 256 k-points, spin-polarised): 27 s on 16 vCPUs (AMD EPYC).", "Together these used 12 vCPU-minutes."]}}